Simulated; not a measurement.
{"formula": "C16H19N2Sb", "space_group": "P-1", "property": "relaxed structure and formation energy", "method": {"name": "r²SCAN+rVV10", "program": "dft", "known_error": "On molecular and organic crystals with hydrogen in our tests, none with a Hubbard U, it put 14 formation energies 0.1 eV per atom below their measured enthalpies, and made volumes 5% too small, on average. Its competing phases and elements may have used any of our builds. Put on one zero, their energies agreed within 0.13 meV per atom in nine of ten, but about one magnetic run in fifty ended in another state."}, "notes": ["The values with spin–orbit coupling rest on a further run, with no atom moved. All the others leave it out.", "The hull is built from a list of measured and predicted phases of these elements, in the same method. Most of those were relaxed by a learned potential and then loosely by DFT, which in a few left the potential's cell as it was.", "The formation energy leaves out zero-point energy, which matters with so much hydrogen, and in our tests those of compounds rich in N–H bonds lay 0.06 to 0.19 eV per atom below their measured enthalpies.", "The cohesive energy is relative to free atoms, and not to free molecules.", "An organic compound can lie far above the hull and still keep, since its bonds change only over high barriers.", "The groups are judged by their atoms' distances, and leave out bonds to metals.", "A label such as N1 counts that element's sites, in the structure's order.", "Our list of phases has no other structure of this formula, so none was compared.", "In a crystal of molecules, the gap in r²SCAN+rVV10 was typically 35 to 45% narrower than by G₀W₀ in our tests."], "structure": {"cell": {"a": 7.868, "b": 9.682, "c": 10.791, "alpha": 101.34, "beta": 110.46, "gamma": 107.15}, "sites": [["N", "2i", 0.065, 0.0796, 0.1293], ["N", "2i", 0.0566, 0.2721, 0.9551], ["H", "2i", 0.0741, 0.8633, 0.4899], ["H", "2i", 0.0993, 0.6504, 0.6654], ["H", "2i", 0.1777, 0.3131, 0.048], ["H", "2i", 0.1807, 0.6004, 0.4381], ["H", "2i", 0.2124, 0.9171, 0.3232], ["H", "2i", 0.2325, 0.1105, 0.838], ["H", "2i", 0.2636, 0.3278, 0.6685], ["H", "2i", 0.3075, 0.5585, 0.162], ["H", "2i", 0.3029, 0.0526, 0.7033], ["H", "2i", 0.3187, 0.9616, 0.8311], ["H", "2i", 0.3471, 0.8392, 0.4364], ["H", "2i", 0.358, 0.7241, 0.9094], ["H", "2i", 0.3614, 0.8303, 0.2769], ["H", "2i", 0.4076, 0.2888, 0.2052], ["H", "2i", 0.4109, 0.6056, 0.6209], ["H", "2i", 0.4554, 0.4897, 0.0979], ["H", "2i", 0.4804, 0.6804, 0.1204], ["H", "2i", 0.5142, 0.3917, 0.5752], ["H", "2i", 0.4679, 0.8022, 0.6937], ["C", "2i", 0.0339, 0.1687, 0.4692], ["C", "2i", 0.0223, 0.8984, 0.673], ["C", "2i", 0.0584, 0.3723, 0.88], ["C", "2i", 0.07, 0.5666, 0.3314], ["C", "2i", 0.0882, 0.5746, 0.7263], ["C", "2i", 0.0882, 0.669, 0.2578], ["C", "2i", 0.1171, 0.1425, 0.2725], ["C", "2i", 0.2248, 0.2743, 0.5588], ["C", "2i", 0.2182, 0.5175, 0.9408], ["C", "2i", 0.231, 0.6151, 0.8624], ["C", "2i", 0.23, 0.0119, 0.7663], ["C", "2i", 0.2601, 0.8214, 0.3263], ["C", "2i", 0.3134, 0.2455, 0.3642], ["C", "2i", 0.3637, 0.3104, 0.5061], ["C", "2i", 0.3728, 0.5637, 0.0875], ["C", "2i", 0.468, 0.2842, 0.3113], ["Sb", "2i", 0.1484, 0.916, 0.0423]], "relaxed_in": "r²SCAN+rVV10", "before_relaxation": {"source": "a measured one from the Crystallography Open Database", "space_group": "P-1", "cell": {"a": 7.928, "b": 10.012, "c": 11.075, "alpha": 101, "beta": 110.71, "gamma": 107.89}, "sites": [["N", "2i", 0.0649, 0.0782, 0.1254], ["N", "2i", 0.0658, 0.2649, 0.9508], ["H", "2i", 0.0725, 0.8642, 0.5136], ["H", "2i", 0.0891, 0.6392, 0.6893], ["H", "2i", 0.165, 0.283, 0.017], ["H", "2i", 0.1674, 0.5987, 0.4146], ["H", "2i", 0.1967, 0.9028, 0.3196], ["H", "2i", 0.2357, 0.1021, 0.8325], ["H", "2i", 0.2453, 0.3108, 0.6358], ["H", "2i", 0.3005, 0.5494, 0.1492], ["H", "2i", 0.3078, 0.043, 0.7234], ["H", "2i", 0.3089, 0.9704, 0.8403], ["H", "2i", 0.3236, 0.8405, 0.4232], ["H", "2i", 0.3257, 0.7073, 0.9127], ["H", "2i", 0.3394, 0.8372, 0.2827], ["H", "2i", 0.4118, 0.3052, 0.2234], ["H", "2i", 0.4216, 0.6254, 0.6212], ["H", "2i", 0.4411, 0.4974, 0.0961], ["H", "2i", 0.4571, 0.6643, 0.118], ["H", "2i", 0.4823, 0.375, 0.5559], ["H", "2i", 0.4951, 0.7971, 0.7063], ["C", "2i", 0.0232, 0.1635, 0.4526], ["C", "2i", 0.0309, 0.901, 0.6852], ["C", "2i", 0.0624, 0.3671, 0.8802], ["C", "2i", 0.07, 0.5713, 0.3235], ["C", "2i", 0.0819, 0.5707, 0.7379], ["C", "2i", 0.083, 0.6738, 0.2553], ["C", "2i", 0.1121, 0.1405, 0.2663], ["C", "2i", 0.2121, 0.2666, 0.5421], ["C", "2i", 0.215, 0.5119, 0.9442], ["C", "2i", 0.2218, 0.6104, 0.8704], ["C", "2i", 0.239, 0.014, 0.7785], ["C", "2i", 0.2504, 0.827, 0.3264], ["C", "2i", 0.3077, 0.2436, 0.3578], ["C", "2i", 0.3519, 0.3047, 0.4939], ["C", "2i", 0.3665, 0.5599, 0.0895], ["C", "2i", 0.4642, 0.2851, 0.3092], ["Sb", "2i", 0.1389, 0.9146, 0.0446]]}}, "values": {"formation_energy_eV_per_atom": -0.047, "energy_above_hull_meV_per_atom": 140, "cohesive_energy_eV_per_atom": 4.79, "band_gap_eV": 2.34, "gap_is_direct": false, "least_direct_gap_eV": 2.37, "density_g_per_cm3": 1.73, "volume_Å3_per_atom": 9.12, "magnetic_order": "none", "formation_energy_with_spin_orbit_eV_per_atom": -0.046, "band_gap_with_spin_orbit_eV": 2.33, "least_direct_gap_with_spin_orbit_eV": 2.36, "covalent_groups_of_non_metals_per_formula_unit": {"C8H9N": 1, "C8H10N": 1}, "dimensions_of_bonding": 0, "is_polar": false, "nearest_neighbours_Å": {"N–H": 1.01, "H–C": 1.08, "N–C": 1.38, "C–C": 1.39, "N–Sb": 2.04}, "neighbours": {"N1": "1 C at 1.40 Å and 2 Sb at 2.04 and 2.07 Å", "N2": "1 H at 1.01 Å, 1 C at 1.38 Å and 1 Sb at 2.06 Å (C–N–Sb 137°)", "H1, H2, H4, H5, H6, H7, H8, H9, H10, H11, H12, H13, H14, H15, H16, H17, H18 and H19": "1 C at 1.08 to 1.10 Å", "H3": "1 N at 1.01 Å", "C1, C4, C5, C8, C10 and C14": "1 H at 1.08 to 1.09 Å and 2 C at 1.39 Å (C–C–C 119 to 122°)", "C2, C6, C9 and C13": "3 C at 1.39 to 1.50 Å", "C3 and C7": "1 N at 1.38 to 1.40 Å and 2 C at 1.41 to 1.42 Å", "C11, C12, C15 and C16": "3 H at 1.09 to 1.10 Å and 1 C at 1.50 Å", "Sb": "3 N (1 at 2.04, 1 at 2.06 and 1 at 2.07 Å) [distorted SbN₃ trigonal pyramid]"}, "shortest_distances_of_other_pairs_Å": {"Sb–Sb": 3.2}, "lowest_mixture_of_other_formulas": [{"formula": "CH4", "space_group": "I-43m", "share_of_atoms": 0.428, "formation_energy_eV_per_atom": -0.258, "structure_is_from": "the Materials Project"}, {"formula": "C", "share_of_atoms": 0.336}, {"formula": "NH3", "space_group": "P2_13", "share_of_atoms": 0.21, "formation_energy_eV_per_atom": -0.365, "structure_is_from": "the Materials Project"}, {"formula": "Sb", "share_of_atoms": 0.026}], "energy_above_that_mixture_meV_per_atom": 140}, "measured": ["Measured at 173 K: a = 7.928 Å, b = 10.012 Å, c = 11.075 Å, α = 101.00°, β = 110.71° and γ = 107.89° (Bryant et al., Journal of the Chemical Society, Dalton Transactions, 2000; COD 7010213). The relaxed volume is 5.9% smaller. In the measured cell, the relaxed fractional coordinates put every atom but H within 0.17 Å of its measured place, and every H within 0.37 Å. A measured place of H is often rough, above all where it was found with X-rays, which hardly see H and put it too near the atom that it is bonded to."], "notes_on_the_results": {"notes": ["DFT reaches this structure both by itself and after a learned potential has taken the relaxation's first steps. No distortion of lower symmetry was looked for, except any that an order of spins or orbitals brings, so the crystal may be unstable against one.", "Its volume ends 6% smaller than in the measured structure from which it began. The calculation leaves out thermal and zero-point expansion.", "Through its 3 N, Sb shares an edge with 1 Sb. That count leaves out C.", "The strongest bonds, judged by their lengths, form separate C₃₂Sb₂N₄H₃₈ groups, and the shortest contact between those is H–H at 2.14 Å. Between atoms other than H it is C–C at 3.39 Å.", "The formation energy is relative to N₂ molecules, H₂ molecules, graphite and rhombohedral Sb.", "No moments survive from a start with parallel spins.", "The band gap is indirect, from the zone-boundary point k = (−0.5, 0.5, 0.5) to the zone-boundary point k = (0, 0, 0.5). The least direct gap lies at the zone-boundary point k = (0, 0, 0.5). Here k is in the reciprocal axes of the conventional cell."]}, "run_times": {"relaxation_and_ground_state": ["The learned potential PET-MAD, first guess at the structure, which DFT may not use (76 atoms): 63 s on 4 vCPUs (AMD EPYC).", "r²SCAN+rVV10 single point, 3 runs (76 atoms, 12 k-points): from 14 s to 32 s (spin-polarised) on 16 vCPUs (Intel Xeon), summing to 64 s.", "r²SCAN+rVV10 relaxation, 3 runs (76 atoms): from 38 s (60 k-points, 2 steps) to 77 s (12 k-points, 12 steps) on 16 vCPUs (Intel Xeon), summing to 2.6 min.", "r²SCAN+rVV10 single point with band energies, 3 runs (76 atoms, 18 k-points): from 12 s (bands at 15 k-points) to 30 s (bands at 83 k-points) on 16 vCPUs, summing to 69 s.", "r²SCAN+rVV10+SOC single point with band energies (76 atoms, 12 k-points, bands at 13 k-points): 58 s on 16 vCPUs (Intel Xeon).", "Together these used 98 vCPU-minutes."]}}